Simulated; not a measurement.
{"formula": "LaIrAs2", "space_group": "R-3m", "property": "Mössbauer parameters", "of": {"nucleus": "193Ir"}, "method": {"name": "r²SCAN", "program": "dft", "known_error": "These runs use's own PAW data, which differ from the ground state's."}, "notes": ["Spin–orbit coupling is left out, which can move the gradients at and beside Ir. In our tests it moved some heavy elements' by next to nothing, and Bi's in Bi₂Se₃ by over half."], "caution": "The crystal's structure or ground state is in some doubt; see the notes after the results.", "values": {"sites": {"Ir": {"isomer_shift_mm_per_s": -0.68, "quadrupole_splitting_mm_per_s": 0.7, "Vzz_1e21_V_per_m2": 4.56, "asymmetry": 0, "Vzz_axis": "along c"}}}, "structure": {"cell": {"a": 4.073, "c": 17.224}, "sites": [["La", "3a", 0, 0, 0], ["Ir", "3b", 0, 0, 0.5], ["As", "6c", 0, 0, 0.2266]], "relaxed_in": "r²SCAN", "starting_structure": "a calculated one from the Alexandria database"}, "ground_state": {"method": "r²SCAN", "program": "dft", "energy_above_hull_meV_per_atom": 80, "magnetic_order": "none"}, "notes_on_the_results": {"notes": ["The parameters are for atoms at rest. Velocities are for the γ ray of 73 keV. The splitting has the sign of eQVzz, for the ground level's tabulated quadrupole moment Q of +751 mb (Stone, IAEA, INDC(NDS)-0833, 2021).", "By Löwdin's projections in the DFT code, Ir's d orbitals hold 8.03 electrons, and dxy + dx²−y² − (dxz + dyz)/2 − dz² is −0.19, with z along the axis of Vzz. These counts move charge from anions to cations, so they compare only between sites with like neighbours, and to about 0.03 electron. A positive imbalance makes Vzz more positive, but uneven p orbitals, which aren't counted, often outweigh it.", "The isomer shift is against Ir metal, from the density at the nucleus by a straight line that is fitted to the measured shifts of 7 sites. So few sites make the known error itself unsure, and five of them are complex ions, which we calculated in salts of our own choice.", "The remaining notes are on the crystal's structure and ground state.", "In r²SCAN, a gap as narrow as this crystal's is often half the real one, or less."]}, "run_times": {"this_property": ["r²SCAN single point with electric field gradients (4 atoms, 500 k-points): 11 s on 4 vCPUs (Intel Xeon).", "r²SCAN single point (4 atoms, 500 k-points): 8 s on 4 vCPUs (Intel Xeon).", "Together these used 76 vCPU-seconds."]}}